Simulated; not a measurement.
{"formula": "Ag2SnTe2S", "space_group": "Cmc2_1", "property": "doping limits", "method": {"name": "r²SCAN+rVV10 supercells of the charged native defects, at one k-point, corrected for their size, and set against HSE06's band edges", "program": "VASP 6.6.1, with our DFT code for the band edges and the permittivity, and pydefect 0.10.1 for the correction", "known_error": "Where two crystals' limits differed by 0.75 eV or more, the one with the lower value had reached the higher measured carrier density in 26 of 26 p-type pairs, mostly against three oxides, and 36 of 47 n-type ones, and in wide gaps the limits can be too hopeful by 0.7 eV or more."}, "notes": ["A limit is the Fermi level at which the first of these native defects costs nothing, and says nothing of whether a dopant dissolves or is shallow.", "The remaining notes are on the crystal's structure and ground state.", "r²SCAN+rVV10 puts Cu's and Ag's filled d levels too high, so such a compound's gap is typically 0.6 to 1.1 eV too narrow, and can close."], "caution": "Some of these results are doubtful; see the notes after them.", "values": {"host_band_gap_eV": 0.59, "p_type_limit_above_valence_band_eV": -0.17, "n_type_limit_below_conduction_band_eV": null, "growth_for_these_limits": "the only one that competing phases leave"}, "structure": {"cell": {"a": 13.343, "b": 7.507, "c": 7.085}, "sites": [["Ag", "8b", 0.1448, 0.1743, 0], ["Sn", "4a", 0, 0.3425, 0.4975], ["Te", "8b", 0.1694, 0.1762, 0.6142], ["S", "4a", 0, 0.3503, 0.1368]], "relaxed_in": "r²SCAN+rVV10", "starting_structure": "a calculated one from the Alexandria database"}, "ground_state": {"method": "r²SCAN+rVV10", "program": "our DFT code", "energy_above_hull_meV_per_atom": 72, "magnetic_order": "none"}, "notes_on_the_results": {"notes": ["The limits are from vacancies of Ag, Sn, Te and S; interstitial Ag, Sn, Te and S; the antisites S on Ag, S on Sn, Te on Ag, Te on Sn, Ag on S, Ag on Te, Sn on Ag, Ag on Sn, Sn on S and Sn on Te. Net charges are in brackets, with any spin. With its electrons paired, each is taken at its usual charges, or, if it has none, at growing charges of both signs, up to one that is too great for it, and beyond 4 only as far as its ions' full charges lead. Unpaired electrons are tried where one of those states has a level for them. A listed state needn't be the defect's stable one anywhere in the gap, and at a high charge may include carriers that the host traps beside it. The supercell has 48 atoms, and its images lie 10.3 Å apart. There, at one mean-value k-point, away from Γ, VASP relaxed 62 defect structures with PBEsol, and then, with r²SCAN+rVV10, each defect's best at each charge that it held. A relaxation stops, often at its first step in the second functional, once it is predicted to gain under 4 meV more in the first or 8 meV in the second, and that gain is counted. One that runs out of steps may have up to 50 meV left. The size correction (after Kumagai and Oba) uses a static permittivity of 12.3 to 13.9 by axis, from our DFT code's perturbation theory with r²SCAN. That functional gives this crystal a direct gap of only 0.28 eV, so the permittivity is a rough one, from a coarse k-mesh that avoids the points of high symmetry.", "Aligned by the mean electrostatic potential, HSE06's valence-band top lies 0.30 eV below r²SCAN+rVV10's, and its conduction-band bottom 0.14 eV above r²SCAN+rVV10's, whose gap is 0.15 eV with the supercell's settings. These values leave out spin–orbit coupling, which narrows the ground state's gap by 0.04 eV. The chemical potentials are bounded by the crystal's competing phases, calculated in our DFT code with r²SCAN+rVV10 at 0 K. Any lower form of its own formula is ignored. These energies put the crystal 72 meV per atom above its competing phases of other formulas, so it is taken as level with them, which narrows the chemical potentials' range or fixes them. No growth is in equilibrium with so unstable a crystal. Its own atoms' chemical potentials are on average 0.07 eV higher than those that are used, and one element's may be many times that, which could shift a limit either way.", "p-type limit: −0.17 eV, counted from the valence-band top into the gap, and so inside the band. Only with the Fermi level there would interstitial Ag (+) cost nothing. By HSE06's edges that is too near the edge to tell whether p-type doping is hindered. This is with chemical potentials, counted from the elements at 0 K, of −0.12 eV for Ag, −0.71 eV for Sn, 0.00 eV for Te and −0.43 eV for S, in equilibrium with elemental Te, solid Ag₂Te from the Materials Project, solid SnS₂ from the Materials Project and solid AgSnTe₂ (structure by analogy).", "In that growth, with the Fermi level at the valence-band top, the formation energies, in the order in which the donors would pin it, are 0.17 eV for interstitial Ag (+), 0.85 eV for interstitial Sn (2+), 0.52 eV for Sn on Ag (+), 1.57 eV for Sn on Ag (3+), 0.60 eV for Te on Ag (+), 1.85 eV for Te on Ag (3+), 0.90 eV for Ag on Te (+), 1.22 eV for S on Ag (+) and 1.58 eV for Ag on S (+). Where a defect costs more at a greater charge, by these energies it never takes that charge with the Fermi level in the gap. Interstitial Ag (+) has 3 Ag at 2.74 to 2.81 Å and 3 Te at 2.75 to 2.83 Å.", "n-type limit: not settled, since the whole cell rearranged around Ag on S (3−), which might pin first. The structures that did settle put it at −0.04 eV or more, counted from the conduction-band bottom into the gap. Only with the Fermi level at that value would the Ag vacancy (−) cost nothing. This is in the same growth.", "In that growth, with the Fermi level at the conduction-band bottom, the formation energies, in the order in which the acceptors would pin it, are 0.04 eV for the Ag vacancy (−), 0.60 eV for the S vacancy (2−), 0.76 eV for Ag on Sn (2−, spin 1/2), 1.27 eV for Ag on Sn (3−), 0.92 eV for the Sn vacancy (2−), 0.96 eV for the Te vacancy (2−), 1.00 eV for interstitial Te (2−), 0.68 eV for the Sn vacancy (−, spin 1/2), 1.38 eV for interstitial S (2−), 0.75 eV for Ag on Sn (−), 0.83 eV for interstitial Te (−, spin 1/2), 0.83 eV for Ag on S (−), 1.73 eV for Sn on S (2−), 1.03 eV for the S vacancy (−, spin 1/2) and 1.14 eV for interstitial S (−, spin 1/2). Where a defect costs more at a greater charge, by these energies it never takes that charge with the Fermi level in the gap. For Sn on Te (2−) there is only a rough estimate from PBEsol, by which it would pin the Fermi level later. Around the Ag vacancy (−), its nearest S (at first 2.53 Å away) moves about 0.1 Å inwards, and its 3 nearest Te (at first 2.75 to 2.84 Å away) move about 0.3 Å inwards.", "The S vacancy (2+), the S vacancy (+), the Te vacancy (2+), the Te vacancy (+), interstitial Sn (4+), interstitial Sn (3+), S on Ag (3+), S on Ag (2+), S on Sn (2+), S on Sn (+), Te on Ag (2+), Te on Sn (2+), Te on Sn (+), Ag on S (3+), Ag on S (2+), Ag on Te (3+), Ag on Te (2+) and Sn on Ag (2+) are left out, since each doesn't hold that charge here, and takes electrons from the valence band or from distant atoms. The Sn vacancy (4−), the Sn vacancy (3−) and Ag on Te (−) are left out, since each doesn't hold that charge here, and gives electrons to the conduction band or to distant atoms. Whether a defect holds a charge was tested only in PBEsol or r²SCAN, so a state that is left out might be held with the Fermi level between r²SCAN's band edge and HSE06's. The p-type limit lies beyond r²SCAN's own band edge, so such a state could pin the Fermi level sooner. A hole or an electron in a wide orbital that is made of a band's own states is taken to move with that band's edge from r²SCAN to HSE06. The formation energies above include that change, which is 0.59 eV for Te on Ag (3+), 0.59 eV for Ag on S (+), 0.59 eV for Sn on Ag (3+) and 0.30 eV for the S vacancy (−, spin 1/2)."]}, "run_times": {"this_property": ["Our DFT code, r²SCAN single point, 2 runs (12 atoms): 15 s (36 k-points) and 29 s (120 k-points) on 4 vCPUs (AMD EPYC).", "Our DFT code, r²SCAN single point with band energies (12 atoms, 72 k-points, bands at 85 k-points): 23 s on 16 vCPUs (AMD EPYC).", "Our DFT code, r²SCAN single point with band energies, 2 runs (12 atoms, 72 k-points): 23 s (bands at 4 k-points) and 27 s (bands at 12 k-points) on 4 vCPUs (AMD EPYC).", "Our DFT code, HSE06 single point with band energies, 2 runs (12 atoms, 48 k-points): 3.9 min (bands at 3 k-points) and 4.5 min (bands at 4 k-points) on 16 vCPUs (AMD EPYC).", "Our DFT code, HSE06 single point (12 atoms, 48 k-points): 3.8 min on 16 vCPUs (AMD EPYC).", "Our DFT code, r²SCAN single point with band energies (12 atoms, 64 k-points, bands at 4 k-points): 20 s on 4 vCPUs (AMD EPYC).", "Our DFT code, r²SCAN DFPT permittivity and Born charges with their ground state (12 atoms, 3×3×3 k-mesh): 4.3 min on 16 vCPUs (AMD EPYC).", "Our DFT code, r²SCAN DFPT Γ-point phonons with their ground state (12 atoms, 3×3×3 k-mesh): 34 min on 16 vCPUs (AMD EPYC).", "pydefect, finite-size charge corrections, 87 runs: 2 to 5 s each on 4 vCPUs, summing to 4.2 min.", "Its runs, timed or not, include those on the perfect crystal, and any on an element, but not those behind its hull of competing phases."]}}